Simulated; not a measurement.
{"formula": "Li6Ce2UN6", "space_group": "P-31m", "property": "relaxed structure and formation energy", "method": {"name": "r²SCAN", "program": "dft", "known_error": "On compounds of Pa to Cm in our tests, with or without rVV10, it missed over 50 measured formation enthalpies by 0.07 to 0.08 eV per atom and 147 volumes by 2.2% on average. Its competing phases and elements may have used any of our builds. Put on one zero, their energies agreed within 0.13 meV per atom in nine of ten, but about one magnetic run in fifty ended in another state."}, "notes": ["A learned potential took the relaxation's first steps, and DFT finished it. No distortion of lower symmetry was looked for, except any that an order of spins or orbitals brings, so the crystal may be unstable against one.", "The values with spin–orbit coupling rest on a further run, with no atom moved and the spins started along c. All the others leave it out. With Pa to Cm we haven't tested the coupling's effect on the formation energy against measurement, and it can differ much between functionals and between programs.", "The hull is built from a list of measured and predicted phases of these elements, in the same method. Most of those were relaxed by a learned potential and then loosely by DFT, which in a few left the potential's cell as it was.", "In our tests the cohesive energies of Th to Cm missed by up to 1 eV per atom.", "The states at the Fermi level are averaged over about 0.1 eV.", "The formation energy is relative to bcc Li, fcc Ce, α-U and N₂ molecules.", "Our list of phases has no other structure of this formula, so none was compared.", "r²SCAN leaves the 4f electron of trivalent Ce at the Fermi level, which can make an insulator a metal. A partly filled 4f shell has several states in r²SCAN, and a calculation can end in one that is up to 0.1 eV per atom above the lowest.", "A partly filled 5f shell has several states in r²SCAN, and a calculation can end in one that is up to 0.1 eV per atom above the lowest, with another gap and another ranking of the magnetic orders. In our tests, r²SCAN's volumes for metals with moments on uranium ran from 4% too small to 7% too large. In our tests against measurement, r²SCAN bound U₂N₃ too strongly, by 0.12 to 0.15 eV per atom, though it had UN's formation energy right.", "The moments on uranium are the spins alone, without the orbital moment, which opposes the spin and is usually as large or larger. The real moments on uranium, and their order, may be quite different, and in many such metals they vanish.", "Uranium has no stable isotope, so this crystal is radioactive.", "r²SCAN can give a metal moments that are too large, or that the real one lacks, and can choose the wrong order.", "The moment on Ce is the spin alone, without the orbital moment, which opposes the spin and is usually larger."], "values": {"formation_energy_eV_per_atom": -1.162, "energy_above_hull_meV_per_atom": 0, "cohesive_energy_eV_per_atom": 4.6, "band_gap_eV": 0.0, "states_at_fermi_level_per_eV_per_atom": 0.48, "unenhanced_sommerfeld_coefficient_mJ_per_K2_per_mol_of_atoms": 1.14, "density_g_per_cm3": 5.92, "volume_Å3_per_atom": 12.04, "magnetic_order": "antiferromagnetic", "kind_of_order_is_decided_in_this_method": true, "net_moment_μB_per_formula_unit": 0.0, "formation_energy_with_spin_orbit_eV_per_atom": -1.174, "band_gap_with_spin_orbit_eV": 0.0, "states_at_fermi_level_with_spin_orbit_per_eV_per_atom": 0.49, "dimensions_of_bonding": 3, "is_polar": false, "nearest_neighbours_Å": {"Li–N": 2.05, "U–N": 2.29, "Ce–N": 2.46}, "neighbours": {"Li": "4 N (1 at 2.05, 2 at 2.18 and 1 at 2.43 Å) and 2 Li at 2.30 Å [LiN₄ tetrahedron, uneven bonds, angles 100 to 115°]", "Ce": "6 N at 2.46 Å, 6 Li at 3.01 Å, 3 Ce at 3.57 Å and 3 U at 3.57 Å [CeN₆ octahedron, angles 79 to 97°]", "U": "6 N at 2.29 Å, 6 Li at 2.95 Å and 6 Ce at 3.57 Å [UN₆ octahedron, angles 86 to 94°]", "N": "4 Li (1 at 2.05, 2 at 2.18 and 1 at 2.43 Å), 1 U at 2.29 Å and 2 Ce at 2.46 Å"}, "lowest_mixture_of_other_formulas": [{"formula": "Li3UN3", "space_group": "Pm-3m", "share_of_atoms": 0.467, "formation_energy_eV_per_atom": -1.157, "structure_is_from": "OQMD"}, {"formula": "Li2CeN2", "space_group": "P-3m1", "share_of_atoms": 0.333, "formation_energy_eV_per_atom": -1.121, "structure_is_from": "the Materials Project"}, {"formula": "CeN", "space_group": "Fm-3m", "share_of_atoms": 0.133, "formation_energy_eV_per_atom": -1.7, "structure_is_from": "the Materials Project"}, {"formula": "Li", "share_of_atoms": 0.067}], "energy_above_that_mixture_meV_per_atom": -22}, "structure": {"cell": {"a": 6.185, "c": 5.45}, "sites": [["Li", "6k", 0.3243, 0, 0.3972], ["Ce", "2c", "1/3", "2/3", 0], ["U", "1a", 0, 0, 0], ["N", "6k", 0.3125, 0, 0.7736]], "relaxed_in": "r²SCAN", "before_relaxation": {"source": "a calculated one, made by putting other elements into a structure from the Materials Project or the Crystallography Open Database and relaxing it with the learned potential PET-OMat", "space_group": "P-31m", "cell": {"a": 6.205, "c": 5.412}, "sites": [["Li", "6k", 0.3257, 0, 0.3948], ["Ce", "2c", "1/3", "2/3", 0], ["U", "1a", 0, 0, 0], ["N", "6k", 0.3118, 0, 0.7748]]}}, "notes_on_the_results": {"notes": ["Through its 4 N, Li shares edges with 3 Li, 2 Ce and 1 U, and corners with 6 Li (Li–N–Li 103 to 106°), 4 Ce and 2 U. Through its 6 N, Ce shares edges with 6 Li, 3 Ce and 3 U, and corners with 12 Li. Through its 6 N, U shares edges with 6 Li and 6 Ce, and corners with 12 Li.", "Any gap is under 0.05 eV. Its Fermi level lies about 0.1 eV above a gap of about 0.4 eV, with 2 electrons between them for every 30 atoms, and about 0.2 eV below a gap of about 0.4 eV, with 2 holes between them for every 30 atoms. DFT can miss strong correlation in the 5f bands of uranium, so the real states at the Fermi level may be quite different."]}, "run_times": {"relaxation_and_ground_state": ["The learned potential PET-OMat, first guess at the structure, which DFT may not use (15 atoms): 8 s on 4 vCPUs (Intel Xeon).", "r²SCAN single point, 7 runs: from 14 s (15 atoms, 252 k-points, light settings) to 30 s (30 atoms, 48 k-points, spin-polarised, light settings) on 4 vCPUs (Intel Xeon), summing to 2.4 min.", "r²SCAN single point, 18 runs (spin-polarised): from 7 s (15 atoms, 252 k-points, light settings) to 41 s (30 atoms, 126 k-points, light settings) on 16 vCPUs (Intel Xeon), summing to 5.8 min.", "r²SCAN relaxation (15 atoms, 252 k-points, spin-polarised, 7 steps): 91 s on 16 vCPUs (Intel Xeon).", "r²SCAN single point with band energies (30 atoms, 320 k-points, bands at 74 k-points, spin-polarised): 60 s on 16 vCPUs (Intel Xeon).", "r²SCAN single point with density of states (30 atoms, 75 k-points, 600-point k-mesh for the density of states, spin-polarised): 64 s on 16 vCPUs (Intel Xeon).", "r²SCAN+SOC single point with density of states (30 atoms, 75 k-points, 600-point k-mesh for the density of states): 14 min on 16 vCPUs (Intel Xeon).", "Together these used 6.3 vCPU-hours."]}}